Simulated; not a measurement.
{"formula": "Ca3Pd8In", "space_group": "R3m", "property": "plasma frequency and Fermi velocity", "method": {"name": "r²SCAN", "program": "The DFT code and BoltzTraP2 26.3.1", "known_error": "In our tests on 28 metals, its plasma frequencies missed the measured ones by 13% in the median and were mostly too high, most of all in the magnets Fe and FeSn, at 1.7 and 2.6 times the measured."}, "notes": ["BoltzTraP2 interpolated the bands from 663 irreducible k-points. The sums over the Fermi surface are at 300 K, without spin–orbit coupling. The plasma frequency is Drude's, unscreened. All electrons are taken to have one mean free path λ, which isn't calculated. Correlations that make electrons heavier are left out."], "structure": {"cell": {"a": 5.383, "c": 26.436}, "sites": [["Ca", "3a", 0, 0, 0], ["Ca", "3a", 0, 0, 0.1276], ["Ca", "3a", 0, 0, 0.5071], ["Pd", "3a", 0, 0, 0.3153], ["Pd", "3a", 0, 0, 0.8156], ["Pd", "9b", 0.1665, 0.8335, 0.8996], ["Pd", "9b", 0.1676, 0.8324, 0.3982], ["In", "3a", 0, 0, 0.6295]], "relaxed_in": "r²SCAN", "starting_structure": "a calculated one from the Alexandria database"}, "values": {"plasma_frequency_eV": 3.15, "rms_fermi_velocity_1e5_m_per_s": 4.08, "resistivity_times_mean_free_path_1e-16_ohm_m2": 21.1, "lowest_plasma_frequency_eV": 2.82, "highest_plasma_frequency_eV": 3.31, "resistivity_times_mean_free_path_along_best_axis_1e-16_ohm_m2": 19.2, "resistivity_times_mean_free_path_along_worst_axis_1e-16_ohm_m2": 26.4}, "ground_state": {"method": "r²SCAN", "program": "dft", "energy_above_hull_meV_per_atom": 37, "magnetic_order": "none"}, "notes_on_the_results": {"notes": ["The plasma frequency is 3.31 eV in the ab plane and 2.82 along c, with a root mean square of 3.15. On their own k-mesh, these sums have 0.42 states per eV and atom at the Fermi level.", "The resistivity times λ is 19.2 × 10⁻¹⁶ Ω m² in the ab plane and 26.4 along c, with a harmonic mean of 21.1."]}, "run_times": {"this_property": ["r²SCAN single point with band energies (12 atoms, 242 k-points, bands at 48 k-points): 32 s on 4 vCPUs (AMD EPYC).", "r²SCAN single point with band energies, 6 runs (12 atoms, 242 k-points): from 18 s (bands at 98 k-points) to 85 s (bands at 663 k-points) on 16 vCPUs (AMD EPYC), summing to 5.0 min.", "BoltzTraP2, band interpolation and Boltzmann transport, 4 runs (12 atoms, 8 bands): from 3 s (48 irreducible k-points) to 6 s (663 irreducible k-points) on 4 vCPUs (AMD EPYC), summing to 17 s.", "Together these used 84 vCPU-minutes."]}}